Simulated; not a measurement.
{"formula": "Re3B", "space_group": "Cmcm", "property": "the elastic constants, and the bulk, shear and Young's moduli", "method": {"name": "small strains, starting from the crystal as relaxed in revPBE+D3", "program": "our DFT code", "run_in": "revPBE+D3", "as_run": ["Our DFT code strained the relaxed crystal, in revPBE+D3."], "by_quantity": ["elastic constant C₁₁, elastic constant C₁₂, elastic constant C₁₃, elastic constant C₃₃, elastic constant C₄₄, elastic constant C₆₆: revPBE+D3; from a calculation that gave no moduli"], "in_general": "The cell is strained slightly along each independent direction, its atoms are relaxed, and the elastic constants are read from the stresses, in the ground state's own method and magnetic order. The moduli are Hill's means for a dense polycrystal at 0 K. They say how a perfect crystal gives at first, and nothing of when it yields or breaks. Our DFT code, VASP or ABINIT gives the forces and stresses, and our own scripts fit the constants to them. Outside our DFT code they also relax the atoms, and they correct VASP's stress for its cutoff.", "caveats": ["This is the usual orthorhombic Re₃B. A monoclinic form has been made under high pressure, of which we have no coordinates."]}, "notes": ["Our DFT code strained the relaxed crystal, in revPBE+D3."], "caution": "Some of these results are doubtful; see the notes after them.", "values": {"bulk_modulus_in_GPa": null, "shear_modulus_in_GPa": null, "Young's_modulus_in_GPa": null}, "structure": {"cell": {"a": 2.877, "b": 9.314, "c": 7.26}, "sites": [["Re", "4c", 0, 0.0752, 0.25], ["Re", "8f", 0, 0.3667, 0.0645], ["B", "4c", 0, 0.7544, 0.25]], "relaxed_in": "revPBE+D3", "starting_structure": "a measured one from the Crystallography Open Database"}, "notes_on_the_results": {"notes": ["Elastic constants in GPa (atoms relaxed under strains of about 2%, x along a and y in the plane of a and b): C₁₁ = 634, C₁₂ = 279, C₁₃ = 273, C₂₂ = 630, C₂₃ = 292, C₃₃ = 605, C₄₄ = −36.7, C₅₅ = 272, C₆₆ = 254.", "The crystal is mechanically unstable, and has no moduli: the strain ε₄ lowers its energy.", "A strain moves atoms by up to 0.09 Å, so a constant may depend on the strain's size."], "on_the_method": {"caveats": ["The crystal is mechanically unstable, and has no moduli: the strain ε₄ lowers its energy."]}}, "run_times": {"this_calculation": ["Our DFT code, revPBE+D3 relaxation in a fixed cell for the elastic constants, 7 runs (8 atoms, 5,290 k-points): from 48 s (3 steps) to 3.2 min (7 steps) on 16 vCPUs, summing to 10 min.", "Our DFT code, revPBE+D3 single point for the elastic constants (8 atoms, 5,290 k-points): 7 s on 16 vCPUs (AMD EPYC).", "Together these used 2.8 vCPU-hours."]}}